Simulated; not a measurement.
{"formula": "Rh4IrCu", "space_group": "C2/m", "property": "plasma frequency and Fermi velocity", "method": {"name": "r²SCAN", "program": "The DFT code and BoltzTraP2 26.3.1", "known_error": "In our tests on 28 metals, its plasma frequencies missed the measured ones by 13% in the median and were mostly too high, most of all in the magnets Fe and FeSn, at 1.7 and 2.6 times the measured."}, "notes": ["BoltzTraP2 interpolated the bands from 15349 irreducible k-points. The sums over the Fermi surface are at 300 K, without spin–orbit coupling. The plasma frequency is Drude's, unscreened. All electrons are taken to have one mean free path λ, which isn't calculated. Correlations that make electrons heavier are left out.", "These are the figures of the magnetic order that is given, and can change much with that order."], "caution": "The crystal's structure or ground state is in some doubt; see the notes after the results.", "structure": {"cell": {"a": 8.861, "b": 2.687, "c": 7.533, "beta": 115.17}, "sites": [["Rh", "4i", 0.3321, 0, 0.6635], ["Rh", "4i", 0.3354, 0, 0.1684], ["Ir", "2a", 0, 0, 0], ["Cu", "2c", 0, 0, 0.5]], "relaxed_in": "r²SCAN", "starting_structure": "a calculated one from the Alexandria database"}, "values": {"plasma_frequency_eV": 5.52, "rms_fermi_velocity_1e5_m_per_s": 3.29, "resistivity_times_mean_free_path_1e-16_ohm_m2": 5.99, "lowest_plasma_frequency_eV": 4.51, "highest_plasma_frequency_eV": 6.49, "resistivity_times_mean_free_path_along_best_axis_1e-16_ohm_m2": 4.86, "resistivity_times_mean_free_path_along_worst_axis_1e-16_ohm_m2": 7.59, "spin_polarisation_of_current_percent": -1}, "ground_state": {"method": "r²SCAN", "program": "dft", "energy_above_hull_meV_per_atom": 47, "magnetic_order": "ferromagnetic", "kind_of_order_is_decided_in_this_method": false}, "notes_on_the_results": {"notes": ["The plasma frequency is 6.49 eV along b, 5.39 at 12° from the normal to the ab plane and 4.51 at 12° from a, with a root mean square of 5.52.", "The resistivity times λ is 4.86 × 10⁻¹⁶ Ω m² along b, 6.13 at 18° from the normal to the ab plane and 7.59 at 18° from a, with a harmonic mean of 5.99.", "The mean plasma frequency is 3.89 eV for the majority spin and 3.92 eV for the minority spin, which add in squares. In these sums the two spins have 0.74 and 0.72 states per eV and atom, with root-mean-square velocities of 3.25 and 3.32 × 10⁵ m/s. With one relaxation time, the current's spin polarisation is 1%, in favour of the minority spin.", "The remaining notes are on the crystal's structure and ground state.", "The magnetic order is undecided, since the lowest states are too close to rank with confidence. DFT often gives a metal weak moments that the real one lacks, so this one's may not be real."]}, "run_times": {"this_property": ["r²SCAN single point with band energies, 42 runs (6 atoms, 972 k-points, spin-polarised): from 17 s (bands at 616 k-points) to 36 s (bands at 632 k-points) on 16 vCPUs, summing to 21 min.", "BoltzTraP2, band interpolation and Boltzmann transport, 3 runs (6 atoms, 20 bands): from 10 s (262 irreducible k-points) to 43 s (1,897 irreducible k-points) on 4 vCPUs (AMD EPYC), summing to 68 s.", "BoltzTraP2, band interpolation and Boltzmann transport, 2 runs (6 atoms, 20 bands): 99 s (5,545 irreducible k-points) and 18 min (15,349 irreducible k-points) on 32 vCPUs.", "Together these used 16 vCPU-hours."]}}